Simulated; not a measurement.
{"material": "amorphous SiO₂/largely crystalline HfO₂ with an oxide layer of 50% B and 50% Sc", "family": "dipole layers between amorphous silica and largely crystalline hafnia", "design": {"dopant": "B", "codopant": "Sc", "share": 50}, "added_cations_1e14_per_cm2": {"B": 3.63, "Sc": 3.63}, "method": "Learned potentials made this structure. NEP89 quenched the two films, and PET-MAD relaxed them, and then, with every mass set to 25 u, melted the middle of the stack at 5000 K, held it at 3200 K for 4.5 ps, cooled it to 1400 K in 9 ps and then to 100 K, and relaxed it. r²SCAN at 500 eV (PAW, Γ point, dipole correction) then relaxed it for up to 12 steps, towards 0.12 eV/Å. Atoms tagged 0 stayed where the potentials put them, and those tagged 2 moved as one body. The undoped stacks' and crystalline oxides' values were calculated beforehand in the DFT code, with the same PAW files. A threshold shift is the vacuum step of a blank, which is the same stack with a layer of HfO₂, less this stack's.", "check_against_measurements": "This method missed its check: for six elements, differences between mean shifts were 0.32 V off, where 0.25 was allowed and predicting no change gives 0.44. That supports a large change's direction, and not its size. The other quantities are unchecked. No measured shift was compared for B. Measured with Sc alone, in other stacks: −0.05 V for a whole film of its oxide, with fixed charge taken out (Adachi et al., ECS Transactions 11(4), 157, 2007).", "limits": "There is no silicon channel, gate metal or fixed charge, and the layer was put at the interface by hand. The potentials have no explicit long-range electrostatics. PET-MAD's energies favour large dipoles more than r²SCAN's do, so it probably exaggerates differences between layers. The slab's free faces can set its gap. The melt's height is fixed by an assumed volume for each oxide, which the added thickness mostly repeats.", "note": "This is one small glass. Its step scatters from glass to glass by 0.6 to 1.2 V, depending on the layer, so only the mean of many is a prediction. A state's shares are as the DFT code divides it among the atoms, and another division would give other shares.", "zero_of_the_shifts": "The blank only adds HfO₂ to HfO₂, which should shift nothing, yet its vacuum step lies 0.26 ± 0.05 V from that of the stack with no layer, for an unknown cause. So the zero of these shifts is unsure by about that much, and those from the blank were mostly more negative than the measured ones. This layer's mean shift is negative from the blank and positive from the stack with no layer, so the calculation doesn't show which way it moves a threshold.", "threshold_shift_of_all_cells_V": {"mean": -0.208, "standard_error": 0.075, "cells": 126, "mean_from_the_stack_with_no_layer": 0.061}, "r2SCAN": {"vacuum_step_hafnia_less_silica_eV": -0.338, "slab_gap_eV": 3.851, "highest_filled_state_shares": {"O": 0.96, "Si": 0.0, "Hf": 0.04, "B": 0.0, "Sc": 0.0}, "lowest_empty_state_shares": {"O": 0.47, "Si": 0.08, "Hf": 0.21, "B": 0.02, "Sc": 0.22}, "threshold_shift_V": -0.546, "largest_force_left_eV_per_angstrom": 0.056, "dopants": {"B": {"effective_coordination_number": 2.95, "oxygen_bond_angstrom": 1.379, "share_of_its_oxygens_on_Si": 0.17, "share_of_its_oxygens_on_Hf": 0.83}, "Sc": {"effective_coordination_number": 4.5, "oxygen_bond_angstrom": 2.029, "share_of_its_oxygens_on_Si": 0.25, "share_of_its_oxygens_on_Hf": 0.75}}, "Si_O_Si_bridges": 44, "oxygens_on_one_Si": 8, "O_O_bonds": 0}, "structure_from_the_learned_potentials": {"cell_angstrom": [10.5, 10.5, 29.0], "elements": "O Si O O O O Si O O O Si O O Si O O Si Si Si O O Si O O O Si Si O Si O O O Si O O Si Si O O Si O Si O Si O O O O Si Si O O Si O O Si O O Si O O O O O O O Si O O O Si O O O Hf O O O O O Hf O O Hf O O Hf O O O Hf O O O Hf O O O Hf O Hf O O O O O O O O O O O Hf O O Hf Hf Hf O O Hf O O Hf Hf Hf Hf Hf Hf Hf O O O Hf Hf Hf O O O O O O Hf O B B Sc O O Sc O Sc O O Sc O O O O O B B O O", "tags": "01001000101100110111010010110011010010011000100000010010000101110110111111221222111211221221211221211122211212222211212222212122211111112111121211111111111111111111", "positions_angstrom": [[7.891, 5.193, 6.539], [9.255, 1.853, 10.625], [6.822, 0.282, 8.269], [1.609, 0.13, 8.22], [1.884, 1.469, 10.479], [0.536, 1.276, 6.098], [8.693, 3.921, 7.203], [8.406, 7.182, 8.24], [3.663, 8.742, 11.959], [0.491, 7.145, 8.133], [8.823, 4.884, 10.239], [7.758, 1.778, 10.09], [2.058, 3.404, 5.589], [9.74, 7.282, 9.179], [9.943, 6.044, 10.214], [6.906, 8.537, 10.039], [4.563, 2.6, 8.478], [2.264, 8.127, 11.447], [3.872, 4.026, 11.105], [7.434, 5.685, 10.518], [5.439, 8.671, 7.972], [10.085, 9.459, 11.407], [3.94, 5.146, 5.451], [1.858, 6.798, 5.86], [3.166, 5.13, 10.154], [4.308, 0.776, 6.149], [6.504, 7.048, 10.588], [1.202, 9.364, 11.457], [6.03, 9.64, 9.123], [7.02, 7.79, 6.066], [5.809, 9.534, 12.79], [3.717, 0.835, 12.29], [7.302, 1.797, 8.535], [9.695, 8.689, 10.006], [4.41, 7.724, 5.705], [0.564, 7.515, 6.536], [9.428, 7.458, 13.716], [9.622, 7.086, 5.909], [4.414, 2.258, 5.4], [2.383, 1.763, 12.012], [9.585, 0.544, 11.519], [1.221, 1.483, 9.022], [6.127, 2.892, 8.576], [3.434, 6.524, 6.186], [4.976, 4.646, 12.154], [3.928, 3.719, 7.523], [5.436, 10.142, 5.792], [4.317, 1.161, 7.741], [8.194, 6.815, 6.66], [3.628, 3.622, 5.934], [8.135, 2.38, 7.251], [1.883, 6.93, 12.42], [0.884, 2.815, 6.518], [3.536, 6.479, 7.796], [10.138, 1.697, 9.299], [1.424, 10.497, 6.598], [8.848, 4.271, 8.764], [2.868, 0.084, 5.861], [5.616, 8.594, 6.356], [9.244, 3.512, 11.243], [0.703, 9.109, 6.279], [6.364, 7.196, 12.231], [2.822, 3.325, 12.098], [5.064, 10.298, 10.26], [10.112, 3.799, 6.43], [4.186, 2.812, 10.038], [3.579, 6.495, 9.401], [1.507, 2.741, 8.035], [5.107, 6.716, 9.893], [9.468, 8.714, 12.678], [4.577, 10.055, 11.812], [2.571, 7.647, 9.924], [8.147, 7.666, 18.451], [5.915, 8.57, 18.964], [10.051, 0.595, 22.07], [8.303, 9.979, 21.783], [2.526, 3.275, 19.32], [6.551, 9.657, 23.595], [8.302, 7.255, 21.591], [8.299, 2.005, 21.584], [7.7, 3.765, 16.084], [8.435, 5.68, 16.827], [5.564, 7.568, 14.274], [4.8, 8.509, 23.172], [10.068, 5.707, 19.868], [9.986, 0.767, 20.048], [1.3, 8.511, 23.176], [1.3, 4.732, 21.786], [7.279, 9.289, 17.134], [4.8, 9.98, 21.78], [8.3, 3.256, 23.17], [4.163, 1.142, 17.714], [8.301, 4.73, 21.784], [0.857, 4.347, 13.884], [8.306, 5.639, 18.883], [3.052, 1.964, 23.539], [3.055, 7.215, 23.548], [7.909, 3.689, 18.267], [6.55, 5.844, 22.074], [3.041, 0.811, 19.971], [2.77, 10.364, 16.842], [2.037, 0.806, 15.419], [4.798, 4.732, 21.784], [6.547, 7.216, 23.543], [6.55, 1.964, 23.537], [3.036, 5.94, 19.968], [9.963, 9.703, 16.487], [4.797, 7.256, 21.588], [4.634, 9.718, 16.222], [4.798, 2.006, 21.584], [10.047, 1.963, 23.542], [1.3, 9.981, 21.783], [3.05, 0.595, 22.068], [1.297, 7.258, 21.593], [7.493, 4.531, 14.065], [8.58, 2.081, 19.296], [8.302, 8.508, 23.174], [3.925, 4.678, 16.732], [3.049, 9.657, 23.596], [1.297, 2.008, 21.586], [4.799, 3.256, 23.169], [10.052, 9.655, 23.599], [10.048, 7.213, 23.552], [1.408, 4.969, 19.322], [10.05, 5.846, 22.077], [1.223, 1.669, 19.531], [1.299, 3.258, 23.172], [6.552, 0.593, 22.068], [3.049, 5.846, 22.076], [6.087, 0.468, 17.218], [0.314, 7.364, 17.6], [4.829, 3.811, 18.267], [5.64, 4.467, 15.624], [5.686, 5.449, 13.837], [9.153, 7.874, 16.532], [4.466, 2.265, 19.395], [6.55, 4.404, 23.597], [6.572, 5.815, 19.892], [0.169, 7.305, 14.815], [6.48, 1.318, 19.194], [6.794, 1.945, 16.225], [10.05, 4.404, 23.6], [1.09, 2.582, 14.935], [3.048, 4.404, 23.599], [10.123, 0.221, 17.33], [5.923, 8.204, 13.118], [4.388, 7.728, 15.982], [9.092, 1.053, 17.68], [0.95, 0.474, 17.843], [9.404, 4.245, 13.381], [9.367, 6.089, 12.878], [1.701, 6.094, 14.127], [2.462, 8.176, 16.826], [9.516, 3.08, 15.221], [4.923, 6.836, 19.459], [2.478, 3.496, 15.992], [10.444, 3.21, 19.18], [1.211, 1.709, 13.102], [2.051, 5.821, 17.49], [8.225, 7.749, 14.752], [1.594, 7.158, 17.299], [7.055, 8.506, 18.264], [3.64, 5.998, 14.913], [4.736, 6.512, 17.44]]}, "structure_after_r2SCAN": {"cell_angstrom": [10.5, 10.5, 29.0], "elements": "O Si O O O O Si O O O Si O O Si O O Si Si Si O O Si O O O Si Si O Si O O O Si O O Si Si O O Si O Si O Si O O O O Si Si O O Si O O Si O O Si O O O O O O O Si O O O Si O O O Hf O O O O O Hf O O Hf O O Hf O O O Hf O O O Hf O O O Hf O Hf O O O O O O O O O O O Hf O O Hf Hf Hf O O Hf O O Hf Hf Hf Hf Hf Hf Hf O O O Hf Hf Hf O O O O O O Hf O B B Sc O O Sc O Sc O O Sc O O O O O B B O O", "tags": "01001000101100110111010010110011010010011000100000010010000101110110111111221222111211221221211221211122211212222211212222212122211111112111121211111111111111111111", "positions_angstrom": [[7.891, 5.193, 6.539], [9.236, 1.85, 10.626], [6.822, 0.282, 8.269], [1.609, 0.13, 8.22], [1.937, 1.437, 10.434], [0.536, 1.276, 6.098], [8.693, 3.921, 7.203], [8.406, 7.182, 8.24], [3.596, 8.744, 11.969], [0.491, 7.145, 8.133], [8.802, 4.904, 10.236], [7.745, 1.763, 10.082], [2.058, 3.404, 5.589], [9.74, 7.282, 9.179], [9.945, 6.04, 10.195], [6.886, 8.525, 10.037], [4.563, 2.6, 8.478], [2.202, 8.145, 11.419], [3.77, 4.034, 11.051], [7.4, 5.696, 10.463], [5.439, 8.671, 7.972], [10.043, 9.456, 11.385], [3.94, 5.146, 5.451], [1.858, 6.798, 5.86], [3.055, 5.135, 10.105], [4.308, 0.776, 6.149], [6.458, 7.041, 10.587], [1.157, 9.395, 11.432], [6.03, 9.64, 9.123], [7.02, 7.79, 6.066], [5.76, 9.516, 12.783], [3.698, 0.842, 12.29], [7.302, 1.797, 8.535], [9.679, 8.7, 9.971], [4.41, 7.724, 5.705], [0.564, 7.515, 6.536], [9.23, 7.37, 13.572], [9.622, 7.086, 5.909], [4.414, 2.258, 5.4], [2.352, 1.744, 11.978], [9.518, 0.524, 11.504], [1.221, 1.483, 9.022], [6.127, 2.892, 8.576], [3.434, 6.524, 6.186], [4.875, 4.679, 12.048], [3.928, 3.719, 7.523], [5.436, 10.142, 5.792], [4.317, 1.161, 7.741], [8.194, 6.815, 6.66], [3.628, 3.622, 5.934], [8.135, 2.38, 7.251], [1.735, 6.938, 12.334], [0.884, 2.815, 6.518], [3.536, 6.479, 7.796], [10.143, 1.703, 9.316], [1.424, 10.497, 6.598], [8.848, 4.271, 8.764], [2.868, 0.084, 5.861], [5.616, 8.594, 6.356], [9.178, 3.506, 11.211], [0.703, 9.109, 6.279], [6.285, 7.184, 12.221], [2.749, 3.319, 12.064], [5.037, 10.276, 10.254], [10.112, 3.799, 6.43], [4.156, 2.824, 10.019], [3.535, 6.505, 9.397], [1.507, 2.741, 8.035], [5.063, 6.698, 9.894], [9.404, 8.671, 12.614], [4.534, 10.043, 11.81], [2.56, 7.69, 9.898], [7.631, 7.556, 18.26], [5.396, 8.467, 18.73], [9.5, 0.403, 21.788], [7.752, 9.786, 21.501], [2.011, 3.147, 19.052], [6.0, 9.464, 23.312], [7.751, 7.063, 21.309], [7.747, 1.813, 21.301], [7.314, 3.626, 15.927], [8.006, 5.589, 16.652], [5.333, 7.554, 14.222], [4.249, 8.317, 22.89], [9.546, 5.548, 19.609], [9.456, 0.618, 19.766], [0.748, 8.319, 22.893], [0.748, 4.54, 21.503], [6.779, 9.151, 16.893], [4.249, 9.788, 21.498], [7.748, 3.064, 22.887], [3.72, 1.091, 17.442], [7.75, 4.538, 21.501], [0.543, 4.214, 13.688], [7.768, 5.53, 18.696], [2.5, 1.772, 23.257], [2.504, 7.023, 23.266], [7.395, 3.584, 18.06], [5.999, 5.652, 21.792], [2.496, 0.636, 19.644], [2.324, 10.269, 16.705], [1.646, 0.676, 15.248], [4.247, 4.539, 21.502], [5.996, 7.024, 23.26], [5.998, 1.772, 23.255], [2.492, 5.798, 19.678], [9.465, 9.573, 16.262], [4.245, 7.064, 21.306], [4.162, 9.641, 16.004], [4.247, 1.813, 21.301], [9.496, 1.771, 23.26], [0.748, 9.788, 21.5], [2.499, 0.403, 21.786], [0.746, 7.066, 21.311], [7.203, 4.515, 13.981], [8.056, 1.937, 19.057], [7.75, 8.316, 22.892], [3.569, 4.585, 16.539], [2.498, 9.465, 23.313], [0.746, 1.816, 21.303], [4.248, 3.064, 22.887], [9.501, 9.463, 23.316], [9.496, 7.021, 23.269], [0.883, 4.849, 19.0], [9.498, 5.654, 21.795], [0.687, 1.553, 19.266], [0.747, 3.066, 22.889], [6.001, 0.401, 21.785], [2.498, 5.654, 21.794], [5.637, 0.379, 16.963], [-0.104, 7.27, 17.464], [4.368, 3.73, 18.108], [5.307, 4.363, 15.495], [5.428, 5.454, 13.778], [8.718, 7.735, 16.399], [3.935, 2.141, 19.149], [5.998, 4.212, 23.315], [6.003, 5.684, 19.642], [-0.081, 7.111, 14.684], [5.98, 1.188, 18.925], [6.353, 1.836, 15.953], [9.498, 4.211, 23.317], [0.755, 2.469, 14.774], [2.497, 4.212, 23.317], [9.605, 0.125, 17.068], [5.83, 8.18, 13.111], [3.962, 7.672, 15.784], [8.558, 0.946, 17.412], [0.425, 0.411, 17.554], [9.085, 4.197, 13.317], [9.123, 6.027, 12.696], [1.437, 5.931, 13.955], [2.031, 8.079, 16.636], [9.179, 2.983, 15.07], [4.379, 6.74, 19.228], [2.129, 3.399, 15.789], [9.917, 3.078, 18.883], [1.102, 1.65, 12.957], [1.599, 5.708, 17.164], [7.97, 7.661, 14.537], [1.159, 7.056, 17.073], [6.54, 8.393, 18.036], [3.376, 5.907, 14.685], [4.295, 6.421, 17.216]]}, "run_times": ["melt and quench of 2 cells with the learned potential PET-MAD, 64 runs (164 atoms): 2,344 to 6,112 s each on 4 vCPUs (AMD EPYC, Intel Xeon).", "r²SCAN relaxation, 128 runs (164 atoms): 100 to 1,274 s each on 16 vCPUs (AMD EPYC, Intel Xeon).", "HSE06 single point, 4 runs (164 atoms): 484 to 896 s each on 16 vCPUs (AMD EPYC, Intel Xeon)."]}